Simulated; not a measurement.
{"title": "On fluorinated wurtzite ZnO(10-10), with 11.9 F per nm², SiH₂Cl₂ hands one Cl to one Zn atom, and leaves with one of the surface's halogen atoms", "sort": "barrier of a ligand exchange", "process": "A model of a step in thermal atomic layer etching. Materials and reagents are varied systematically, so this pair needn't be a known or workable etch.", "equation": "F* + SiH₂Cl₂ → Cl* + SiH₂FCl", "notation": "A star marks what is bound to the surface. Each gas is the one written molecule, though some would condense or form dimers, as those of Al and Ga do strongly.", "surface": "fluorinated wurtzite ZnO(10-10), with 11.9 F per nm². The reacting atom is one of the top Zn atoms, chosen for its bonds to F. It starts with 4 F and 1 O as neighbours, of which no F is terminal. Only paths that hand the ligand to that atom were searched.", "series": [{"series": "On fluorides and fluorinated surfaces, SiH₂Cl₂ hands one Cl to a metal atom, and leaves with one of the surface's halogen atoms", "what_changes": "the surface", "here": "fluorinated wurtzite ZnO(10-10), with 11.9 F per nm²"}, {"series": "On fluorinated wurtzite ZnO(10-10), with 11.9 F per nm², a reagent hands one Cl to one Zn atom, and leaves with one of the surface's halogen atoms", "what_changes": "the reagent", "here": "SiH₂Cl₂"}, {"series": "On fluorinated wurtzite ZnO(10-10), with 11.9 F per nm², a compound of Si hands one Cl to one Zn atom, and leaves with one of the surface's halogen atoms", "what_changes": "the ligands that stay", "here": "SiH₂Cl₂"}], "method": {"slab": "The slab was cut from the bulk crystal, with 4 bilayers, of which the lowest 2 are held. Some of the top layer's O were each exchanged for two F, at places that were sought with the learned potential PET-MAD and ranked in r²SCAN+rVV10. That layer is an oxyfluoride, with about a quarter of the F below the surface. Its back has the same ending, which is held too. For this record DFT relaxed all but the 72 held atoms of the slab's 144 (Zn₆₄O₄₈F₃₂), in a periodic cell of 12.23 by 12.23 Å at 116° (1.34 nm²) that is 30 Å high.", "dft": "Plane-wave PAW DFT, with a cutoff of 570 eV (around which the plane waves fade out), the Γ point alone, Gaussian smearing of 0.02 eV and a dipole correction. Each gas is one molecule in a box, at the same cutoff. Structures were converged on r²SCAN+rVV10's own forces, to 0.03 eV/Å unless a doubt says otherwise, by our optimiser, in which a learned potential only chooses the next point. Each energy is then a single point with a search for lower electronic states, magnetic ones included. The values in HSE06-D3(BJ), rev-vdW-DF2, RPBE and ωB97M-V are such single points on r²SCAN+rVV10's structures, and not those methods' own minima or saddles. RPBE has no dispersion term, so can put a state that dispersion binds, as it does a large adsorbed molecule, far too high.", "search": "Paths were searched with the potential PET-MAD (PET-MAD-S 1.6, learned from r²SCAN without spin), with D3(BJ) added. From 32 choices of reacting atoms it relaxed 223 poses with the bonds half made, tried to climb from 38 of them to saddles, and drove the bonds from 20 other starts, and found 16 paths, repeats included. The choices were of these sorts: Si goes to a bridging F of the same Zn atom; Si goes to a bridging F that isn't bonded to that Zn atom. 7 of the lowest paths were then tried in DFT. The record gives one that runs downhill from the gas if there is one, and otherwise the lowest, preferring those without side reactions. Each saddle has a negative curvature in DFT, and was followed down on both sides. A lower path, or another reaction altogether, may exist. Any barrier between the gas and the path's start wasn't searched for in DFT. Where a path's products lie above its saddle, it was ranked mostly by their energy in the potential. The potential also searched for deeper bound states, from about 30 starts in which the ligand had already passed. In r²SCAN+rVV10, none had a rise to the products over 0.1 eV above the path's largest.", "zero_point_terms": "They are harmonic, from the vibrations of 12 atoms at and around the reacting bonds, with all the others held.", "warnings": "The optimiser's points go through the program's interface for dynamics, which can warn of a trajectory's energy whenever the search jumps to an unrelated structure. A real change of electronic state at a given structure shows against its single point, and is then listed as a doubt."}, "known_errors": ["This sort missed our check against the temperatures at which chlorosilanes begin to exchange Cl for F on fluoride powders, which tests only an order. Over 14 cases, the path's highest point over the free reagent in r²SCAN+rVV10 put 16 of 22 like pairs (73%) in the measured order, where the mark was 75% and chance gives 50%. No other reagent or sort of surface was tested. Si(CH₃)₄, which doesn't react, lay above SiCl₄ on 5 of the 5 fluorides that have both values, where the mark was 5 of 6. No single step's measured barrier was found.", "A search with twice the effort and another seed led DFT to a highest saddle or a product over 0.1 eV lower in 8 of 28 repeated cases (by up to 1.19 eV), and to another sort of outcome in 3. On bare oxides alone, it found a lower one in 4 of 7. A finer k-mesh changed 14 cases' energies by 0.003 eV on average (0.4% of their mean size), and by at most 0.01.", "Molecules and crystals passed our check of the changes between like cases, against measured or tabulated enthalpies, which include the vibrations that these energies lack. r²SCAN+rVV10's mean errors, with their shares of the enthalpies' mean size, were 0.17 eV (5%) for 19 sublimations of halides, 0.10 eV (9%) for 13 gaseous dimers and adducts, 0.31 eV (33%) for 9 gas reactions that each exchange two to four F for Cl (half of it from InF₃ alone) and 0.33 eV (35%) for 4 reactions that form gaseous acetylacetonates. In the first two groups its values mostly lie above the enthalpies. On r²SCAN+rVV10's structures the four shares were 4, 8, 50 and 52% in HSE06-D3(BJ); 11, 10, 39 and 46% in rev-vdW-DF2; 43, 42, 41 and 53% in RPBE; 4, 5, 35 and 24% in ωB97M-V.", "Energies are electronic ones, extrapolated to no smearing, with no zero-point, thermal or entropy terms and no spin–orbit coupling. They hold for this slab and coverage, and the slab's size wasn't varied for this case."], "reacting_bonds": {"site_and_mechanism": "Si goes to a bridging F of the same Zn atom", "bonds_to_form": ["Cl149–Zn131", "Si145–F144"], "bonds_to_break": ["Si145–Cl149"], "bonds_free_to_break_or_stay": ["F144–Zn131"]}, "outcome": "One saddle was found on the path. The step's largest rise is from the path's end to the products apart.", "values": [{"quantity": "barrier", "definition": "The energy of the saddle less that of the path's start.", "eV": {"r²SCAN+rVV10": 0.43, "HSE06-D3(BJ)": 0.49, "rev-vdW-DF2": 0.49, "RPBE": 0.63, "ωB97M-V": 0.48}, "agreement": "The slab's 4 methods with dispersion span 0.06 eV, or 14% of r²SCAN+rVV10's value.", "zero_point_term_to_add_eV": {"r²SCAN+rVV10": 0.01}}, {"quantity": "saddle's energy from the gas", "definition": "The energy of the saddle less that of the reactants apart. It's negative where the saddle lies below the gas's level.", "eV": {"r²SCAN+rVV10": -0.12, "HSE06-D3(BJ)": -0.05, "rev-vdW-DF2": 0.1, "RPBE": 1.01, "ωB97M-V": -0.06}, "agreement": "The slab's 4 methods with dispersion disagree on the sign, and span 0.22 eV, or 183% of r²SCAN+rVV10's value. RPBE, without dispersion, has the opposite sign to r²SCAN+rVV10.", "zero_point_term_to_add_eV": {"r²SCAN+rVV10": 0.03}}, {"quantity": "reverse barrier", "definition": "The energy of the saddle less that of the path's end.", "eV": {"r²SCAN+rVV10": 1.5, "HSE06-D3(BJ)": 1.51, "rev-vdW-DF2": 1.45, "RPBE": 1.44, "ωB97M-V": 1.52}, "agreement": "The slab's 4 methods with dispersion span 0.07 eV, or 5% of r²SCAN+rVV10's value.", "zero_point_term_to_add_eV": {"r²SCAN+rVV10": -0.01}}, {"quantity": "largest rise", "definition": "Each method's own largest rise from one state to a later one, between the reactants and the products, among the states that it calculated. In r²SCAN+rVV10 it's from the path's end to the products apart.", "eV": {"r²SCAN+rVV10": 0.63, "HSE06-D3(BJ)": 0.55, "rev-vdW-DF2": 0.49, "RPBE": 1.01, "ωB97M-V": 0.61}, "agreement": "The slab's 4 methods with dispersion span 0.14 eV, or 22% of r²SCAN+rVV10's value.", "zero_point_term_to_add_eV": {"r²SCAN+rVV10": -0.03}}, {"quantity": "adsorption energy", "definition": "The energy of the path's start less that of the reactants apart. It's negative where the gas binds, before it reacts. Only places near the reacting sites were searched.", "eV": {"r²SCAN+rVV10": -0.55, "HSE06-D3(BJ)": -0.54, "rev-vdW-DF2": -0.39, "RPBE": 0.38, "ωB97M-V": -0.54}, "agreement": "The slab's 4 methods with dispersion agree on the sign, and span 0.16 eV, or 29% of r²SCAN+rVV10's value. RPBE, without dispersion, has the opposite sign to r²SCAN+rVV10.", "zero_point_term_to_add_eV": {"r²SCAN+rVV10": 0.02}}, {"quantity": "reaction energy", "definition": "The energy of the products apart less that of the reactants apart. It's negative where the step releases energy. The surface after was relaxed from this path's end, and may not be in its lowest form.", "eV": {"r²SCAN+rVV10": -0.99, "HSE06-D3(BJ)": -1.01, "rev-vdW-DF2": -0.94, "RPBE": -0.79, "ωB97M-V": -0.98}, "agreement": "The slab's 4 methods with dispersion agree on the sign, and span 0.07 eV, or 7% of r²SCAN+rVV10's value. RPBE, without dispersion, has the same sign as r²SCAN+rVV10.", "zero_point_term_to_add_eV": {"r²SCAN+rVV10": 0.01}}, {"quantity": "reaction energy before anything leaves", "definition": "The energy of the path's end less that of the reactants apart.", "eV": {"r²SCAN+rVV10": -1.63, "HSE06-D3(BJ)": -1.56, "rev-vdW-DF2": -1.35, "RPBE": -0.43, "ωB97M-V": -1.58}, "agreement": "The slab's 4 methods with dispersion agree on the sign, and span 0.28 eV, or 17% of r²SCAN+rVV10's value. RPBE, without dispersion, has the same sign as r²SCAN+rVV10.", "zero_point_term_to_add_eV": {"r²SCAN+rVV10": 0.04}}, {"quantity": "desorption energy of what leaves", "definition": "The energy of the products apart less that of the path's end. It includes the surface's relaxation afterwards, and no barrier to it was searched for.", "eV": {"r²SCAN+rVV10": 0.63, "HSE06-D3(BJ)": 0.55, "rev-vdW-DF2": 0.4, "RPBE": -0.36, "ωB97M-V": 0.61}, "agreement": "The slab's 4 methods with dispersion agree on the sign, and span 0.23 eV, or 37% of r²SCAN+rVV10's value. RPBE, without dispersion, has the opposite sign to r²SCAN+rVV10.", "zero_point_term_to_add_eV": {"r²SCAN+rVV10": -0.03}}], "rate_constants": {"about": "log₁₀ of rates in s⁻¹ over one saddle at one site, by harmonic transition-state theory. Each takes its method's energies, and r²SCAN+rVV10's quantum vibrations of the atoms that the zero-point terms cover, with those under 50 cm⁻¹ raised to that. The spread is that of the methods with dispersion. It isn't the whole error, since tunnelling, other paths, anharmonic motion and the other atoms' entropy are left out. None is given where a barrier is too low for the theory, or from a molecule that the method binds by under 3kT. They haven't been checked against measurements, and aren't rates of growth or etching.", "tables": [{"of": "From the gas over the saddle. It's for a free site and an ideal gas at 1 Torr, and holds while adsorbed molecules mostly desorb again. None is given where they would mostly fill the site.", "rates": [{"celsius": 150, "log10_per_second": {"r²SCAN+rVV10": 1.4, "HSE06-D3(BJ)": 0.6, "rev-vdW-DF2": -1.2, "RPBE": -12.1, "ωB97M-V": 0.7}, "spread_in_decades": 2.6}, {"celsius": 250, "log10_per_second": {"r²SCAN+rVV10": 1.3, "HSE06-D3(BJ)": 0.6, "rev-vdW-DF2": -0.8, "RPBE": -9.6, "ωB97M-V": 0.8}, "spread_in_decades": 2.1}, {"celsius": 350, "log10_per_second": {"r²SCAN+rVV10": 1.3, "HSE06-D3(BJ)": 0.7, "rev-vdW-DF2": -0.5, "RPBE": -7.9, "ωB97M-V": 0.8}, "spread_in_decades": 1.8}]}, {"of": "From the path's start over the saddle. The molecule can desorb instead, so this doesn't rank gases by how readily they react. Another stretch of the step rises by more than this barrier, so the whole step can be slower.", "rates": [{"celsius": 150, "log10_per_second": {"r²SCAN+rVV10": 6.4, "HSE06-D3(BJ)": 5.7, "rev-vdW-DF2": 5.7, "RPBE": null, "ωB97M-V": 5.9}, "spread_in_decades": 0.7}, {"celsius": 250, "log10_per_second": {"r²SCAN+rVV10": 7.4, "HSE06-D3(BJ)": 6.8, "rev-vdW-DF2": 6.8, "RPBE": null, "ωB97M-V": 7.0}, "spread_in_decades": 0.6}, {"celsius": 350, "log10_per_second": {"r²SCAN+rVV10": 8.1, "HSE06-D3(BJ)": 7.6, "rev-vdW-DF2": 7.6, "RPBE": null, "ωB97M-V": 7.7}, "spread_in_decades": 0.5}]}, {"of": "Backwards from the path's end over the saddle. The molecule can desorb instead, so this doesn't rank gases by how readily they react.", "rates": [{"celsius": 150, "log10_per_second": {"r²SCAN+rVV10": -5.9, "HSE06-D3(BJ)": -5.9, "rev-vdW-DF2": -5.2, "RPBE": null, "ωB97M-V": -6.0}, "spread_in_decades": 0.8}, {"celsius": 250, "log10_per_second": {"r²SCAN+rVV10": -2.4, "HSE06-D3(BJ)": -2.5, "rev-vdW-DF2": -1.9, "RPBE": null, "ωB97M-V": -2.6}, "spread_in_decades": 0.7}, {"celsius": 350, "log10_per_second": {"r²SCAN+rVV10": -0.1, "HSE06-D3(BJ)": -0.2, "rev-vdW-DF2": 0.3, "RPBE": null, "ωB97M-V": -0.3}, "spread_in_decades": 0.6}]}]}, "states": {"about": "All of these are r²SCAN+rVV10's, unless a key names another method. An atom's number is its place in the cell, and a bonded neighbour is any atom within about 1.3 times the sum of the covalent radii, which at a saddle can be a mere contact. Energies count from the surface before the step, with any arriving gas far away. An imaginary wavenumber is from DFT's curvature along a direction that the optimiser's model gave, so its size is a lower limit. Stiff vibrations are the harmonic ones above 1300 cm⁻¹, of the atoms around the reacting bonds alone. A slab's gap and edges are those of the whole thin slab at its k-points, surface states and underside included, so they aren't the material's own. Where a molecule has no bound empty level, its LUMO is a state of its box. The dipole is the whole cell's, and is positive where its positive end is on top.", "in_order": [{"state": "the surface before the step", "is": "a minimum", "lengths_Å": {"F144–Zn131": 1.94}, "bonded_neighbours_Å": {"Zn131": "F139 1.92, F144 1.94, F122 2.08, F107 2.23, O117 2.01", "F144": "Zn131 1.94, Zn133 1.94"}, "bader_charges_e": {"Zn131": 1.46, "F144": -0.74}, "gap_eV": {"r²SCAN+rVV10": 1.79, "HSE06-D3(BJ)": 3.08}, "band_edges_from_the_vacuum_eV": {"r²SCAN+rVV10": {"highest_filled": -7.93, "lowest_empty": -6.14}, "HSE06-D3(BJ)": {"highest_filled": -8.88, "lowest_empty": -5.8}}, "dipole_e_Å": -0.04}, {"state": "the arriving gas", "is": "a molecule of SiH₂Cl₂", "lengths_Å": {"Si145–Cl149": 2.04}, "stiff_vibrations_per_cm": [2267, 2280], "bonded_neighbours_Å": {"Si145": "H146 1.47, H147 1.47, Cl148 2.04, Cl149 2.04", "Cl149": "Si145 2.04"}, "bader_charges_e": {"Si145": 2.91, "Cl149": -0.78}, "homo_lumo_gap_eV": {"r²SCAN+rVV10": 7.38, "HSE06-D3(BJ)": 8.02}}, {"state": "the path's start", "is": "a minimum", "energy_eV": -0.55, "lengths_Å": {"Cl149–Zn131": 3.26, "Si145–F144": 3.23, "Si145–Cl149": 2.06, "F144–Zn131": 1.94}, "stiff_vibrations_per_cm": [2278, 2298], "bonded_neighbours_Å": {"Zn131": "F139 1.92, F144 1.94, F122 2.10, F107 2.24, O117 2.02", "F144": "Zn131 1.94, Zn133 1.94", "Si145": "H146 1.47, H147 1.47, Cl148 2.04, Cl149 2.06", "Cl149": "Si145 2.06"}, "bader_charges_e": {"Zn131": 1.46, "F144": -0.75, "Si145": 2.9, "Cl149": -0.76, "sum over the atoms from the gas": 0.05}, "gap_eV": {"r²SCAN+rVV10": 1.77, "HSE06-D3(BJ)": 3.03}, "dipole_e_Å": 0.32}, {"state": "the saddle", "is": "a saddle", "energy_eV": -0.12, "lengths_Å": {"Cl149–Zn131": 2.4, "Si145–F144": 1.82, "Si145–Cl149": 2.33, "F144–Zn131": 2.21}, "angles_deg": {"Si145–Cl149–Zn131": 90, "F144–Zn131–Cl149": 70, "Cl149–Si145–F144": 78, "Zn131–F144–Si145": 111}, "imaginary_wavenumber_per_cm": 85, "stiff_vibrations_per_cm": [2223, 2277], "bonded_neighbours_Å": {"Zn131": "F139 1.94, F122 2.14, F107 2.16, F144 2.21, O117 2.03, Cl149 2.40", "F144": "Si145 1.82, Zn133 2.11, Zn131 2.21", "Si145": "H146 1.47, H147 1.48, F144 1.82, Cl148 2.08, Cl149 2.33", "Cl149": "Si145 2.33, Zn131 2.40"}, "bader_charges_e": {"Zn131": 1.42, "F144": -0.86, "Si145": 2.93, "Cl149": -0.68}, "gap_eV": {"r²SCAN+rVV10": 1.69, "HSE06-D3(BJ)": 2.65}, "dipole_e_Å": -0.05}, {"state": "the path's end", "is": "a minimum", "energy_eV": -1.63, "lengths_Å": {"Cl149–Zn131": 2.3, "Si145–F144": 1.62, "Si145–Cl149": 6.85, "F144–Zn131": 7.08}, "stiff_vibrations_per_cm": [2299, 2315], "bonded_neighbours_Å": {"Zn131": "F139 1.94, F122 2.09, F107 2.18, O117 2.02, Cl149 2.30", "F144": "Si145 1.62", "Si145": "H146 1.47, H147 1.47, F144 1.62, Cl148 2.03", "Cl149": "Zn133 2.28, Zn131 2.30"}, "bader_charges_e": {"Zn131": 1.39, "F144": -0.88, "Si145": 3.01, "Cl149": -0.58}, "gap_eV": {"r²SCAN+rVV10": 1.79, "HSE06-D3(BJ)": 3.07}, "dipole_e_Å": 0.31, "other_bonds_since_the_reactants": "Zn133–Cl149 formed, and Zn133–F144 parted"}, {"state": "the surface after the step", "is": "a minimum", "lengths_Å": {"Cl149–Zn131": 2.29}, "bonded_neighbours_Å": {"Zn131": "F139 1.94, F122 2.08, F107 2.19, O117 2.02, Cl149 2.29", "Cl149": "Zn133 2.28, Zn131 2.29"}, "bader_charges_e": {"Zn131": 1.39, "Cl149": -0.58}, "gap_eV": {"r²SCAN+rVV10": 1.79, "HSE06-D3(BJ)": 3.07}, "band_edges_from_the_vacuum_eV": {"r²SCAN+rVV10": {"highest_filled": -7.9, "lowest_empty": -6.11}, "HSE06-D3(BJ)": {"highest_filled": -8.85, "lowest_empty": -5.78}}, "dipole_e_Å": -0.02, "other_bonds_since_the_reactants": "Zn133–Cl149 formed"}, {"state": "the leaving gas", "is": "a molecule of SiH₂ClF", "lengths_Å": {"Si145–F144": 1.59}, "stiff_vibrations_per_cm": [2275, 2286], "bonded_neighbours_Å": {"F144": "Si145 1.59", "Si145": "H147 1.47, H146 1.47, F144 1.59, Cl148 2.03"}, "bader_charges_e": {"F144": -0.87, "Si145": 3.02}, "homo_lumo_gap_eV": {"r²SCAN+rVV10": 7.67, "HSE06-D3(BJ)": 8.26}}]}, "structures": {"about": "Positions in Å of the reacting groups and the atoms that hold them, with the vacuum along +z. The minima and saddles are r²SCAN+rVV10's. The slab is periodic in its plane, so two bonded atoms may be printed a cell apart.", "the path's start": "F107 -1.10 4.80 15.85; O117 0.61 7.13 16.31; F122 1.87 4.47 16.88; Zn131 0.20 5.56 17.51; Zn133 1.98 7.90 17.69; F139 -0.80 4.11 18.26; F144 1.12 6.60 18.86; Si145 -1.03 7.76 20.97; H146 0.03 6.96 21.60; H147 -2.02 8.28 21.93; Cl148 -0.19 9.35 20.01; Cl149 -2.05 6.55 19.66", "the saddle": "F107 -1.12 4.87 15.85; O117 0.65 7.17 16.34; F122 1.80 4.52 16.85; Zn131 0.07 5.61 17.49; Zn133 2.05 7.98 17.53; F139 -0.77 4.04 18.26; F144 1.53 6.47 18.91; Si145 0.78 6.79 20.54; H146 0.90 5.36 20.89; H147 -0.12 7.45 21.51; Cl148 2.44 7.97 20.94; Cl149 -1.06 6.98 19.11", "the path's end": "F107 -1.08 4.81 15.83; O117 0.63 7.12 16.29; F122 1.85 4.48 16.88; Zn131 0.16 5.56 17.47; Zn133 1.98 7.94 17.67; F139 -0.95 4.17 18.25; F144 6.43 9.60 18.86; Si145 6.70 10.17 20.35; H146 7.49 9.16 21.07; H147 5.38 10.44 20.94; Cl148 7.75 11.90 20.17; Cl149 0.84 6.79 19.29"}, "run_times": ["search for a molecule's low forms with the learned potential OrbMol-v2, 2 runs (5 atoms): 20 s each on 8 vCPUs (AMD EPYC).", "search for the step's paths with the learned potential PET-MAD and D3(BJ) (149 atoms): 4,866 s on 16 vCPUs (AMD EPYC).", "r²SCAN+rVV10 relaxation, with the learned potential PET-MAD choosing the steps, 12 runs (144 to 149 atoms): 44 to 191 s each on 16 vCPUs (AMD EPYC, Intel Xeon).", "r²SCAN+rVV10 single point, with a search for lower electronic states, 15 runs (144 to 149 atoms): 71 to 282 s each on 16 vCPUs (AMD EPYC, AMD EPYC 9755, Intel Xeon).", "r²SCAN+rVV10 relaxation of a molecule in the DFT code, with the learned potential PET-MAD choosing the steps, 3 runs (5 atoms): 24 to 30 s each on 8 vCPUs (AMD EPYC, Intel Xeon).", "r²SCAN+rVV10 single point of a molecule in the DFT code, with a search for lower electronic states, 5 runs (5 atoms): 27 to 54 s each on 8 vCPUs (AMD EPYC, AMD EPYC 9755, Intel Xeon).", "r²SCAN+rVV10 search for saddles and their ends in the DFT code, with the learned potential PET-MAD choosing the steps (149 atoms): 1,725 s on 16 vCPUs (AMD EPYC).", "rev-vdW-DF2 single point of a molecule in the DFT code, with a search for lower electronic states, 4 runs (5 atoms): 27 to 34 s each on 8 vCPUs (AMD EPYC).", "RPBE single point of a molecule in the DFT code, with a search for lower electronic states, 4 runs (5 atoms): 16 to 26 s each on 8 vCPUs (AMD EPYC, Intel Xeon).", "HSE06-D3(BJ) single point of a molecule in the DFT code, with a search for lower electronic states, 4 runs (5 atoms): 33 to 54 s each on 8 vCPUs (AMD EPYC, Intel Xeon).", "ωB97M-V single point of a molecule in the DFT code, with a search for lower electronic states, 3 runs (5 atoms): 57 to 140 s each on 8 vCPUs (AMD EPYC).", "rev-vdW-DF2 single point, with a search for lower electronic states, 3 runs (144 atoms): 48 to 76 s each on 16 vCPUs (AMD EPYC).", "RPBE single point, with a search for lower electronic states, 3 runs (144 atoms): 33 to 54 s each on 16 vCPUs (AMD EPYC).", "HSE06-D3(BJ) single point, with a search for lower electronic states, 2 runs (144 atoms): 15 to 17 s each on one H100.", "ωB97M-V single point, with a search for lower electronic states (144 atoms): 29 s on one H100.", "rev-vdW-DF2 single points on 4 structures in the DFT code, with a search for lower electronic states (149 atoms): 231 s on 16 vCPUs (AMD EPYC).", "RPBE single points on 4 structures in the DFT code, with a search for lower electronic states (149 atoms): 374 s on 16 vCPUs (AMD EPYC).", "HSE06-D3(BJ) single points on 4 structures in the DFT code, with a search for lower electronic states (149 atoms): 70 s on one H100.", "ωB97M-V single points on 4 structures in the DFT code, with a search for lower electronic states (149 atoms): 139 s on one H100.", "r²SCAN+rVV10 force constants by finite differences in the DFT code, 5 runs (144 to 149 atoms): 546 to 1,838 s each on 16 vCPUs (AMD EPYC, Intel Xeon).", "r²SCAN+rVV10 force constants by finite differences in the DFT code, 2 runs (5 atoms): 124 to 133 s each on 8 vCPUs (AMD EPYC).", "search for bound states with the learned potential PET-MAD and D3(BJ) (149 atoms): 266 s on 16 vCPUs (Intel Xeon).", "HSE06-D3(BJ) single point, with a search for lower electronic states (144 atoms): 15 s on one H200.", "ωB97M-V single point, with a search for lower electronic states, 2 runs (144 atoms): 29 to 31 s each on one H200.", "search for low forms with the learned potential PET-MAD and D3(BJ) (144 atoms): 975 s on 16 vCPUs (AMD EPYC).", "r²SCAN+rVV10 relaxation of a molecule in the DFT code, with the learned potential OrbMol-v2 choosing the steps, 2 runs (5 atoms): 23 to 64 s each on 16 vCPUs (AMD EPYC, Intel Xeon).", "a run of the DFT code that needed more memory (5 atoms): 76 s on 8 vCPUs (AMD EPYC).", "ωB97M-V single point of a molecule in the DFT code, with a search for lower electronic states (5 atoms): 22 s on one H100."]}